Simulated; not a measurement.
{"formula": "Nd2O3", "space_group": "Ia-3", "property": "shifts of the vibrations at Γ with pressure", "method": {"name": "harmonic modes at Γ, from force constants by perturbation theory in r²SCAN, in cells with 2% less and more volume, with the shape and atoms relaxed", "program": "Our DFT code, with our own scripts for the modes and their slopes", "known_error": "In our tests on 14 insulators without moments, half of 62 measured slopes, all under 10 cm⁻¹ per GPa, were met within 0.4, and nine in ten within 1.1."}, "notes": ["A Grüneisen parameter is −d ln ν/d ln V, and a slope is that times the frequency over the bulk modulus, both at zero pressure and 0 K.", "In our tests, two codes' Grüneisen parameters differed by up to 0.15 for lines above 170 cm⁻¹, and mostly by up to 0.4 for those from 90 to 150, and none under 90 was compared. For a line near 90 cm⁻¹ that pressure softens fast, they were −5.9 and −4.4.", "Polar modes are taken at their transverse frequencies.", "Our tests of these vibrations against measurement had no crystal with a partly filled 4f shell in the core.", "The remaining notes are on the crystal's structure and ground state.", "Nd is calculated as trivalent, with its 4f electrons held in the core, so their moment and levels are left out. Its PAW file is pslibrary's, regenerated with an added f projector that was set by agreement with VASP.", "The gap in r²SCAN is usually too narrow, but the 4f levels that are left out, above all Pr's and Tb's, can really lie inside a wide gap, and make the real one narrower still."], "values": {"highest_mode_slope_cm-1_per_GPa": 5.9, "highest_mode_gruneisen_parameter": 1.43, "least_gruneisen_parameter_of_modes_from_50_cm-1": -1.3, "modes": [{"frequency_cm-1": 78, "symmetry": "Au", "allowed_in": "neither Raman nor infrared", "gruneisen_parameter": -1.3, "slope_cm-1_per_GPa": -0.8, "kinetic_energy_and_motion": "Nd 95%"}, {"frequency_cm-1": 84, "symmetry": "Tu", "allowed_in": "infrared", "gruneisen_parameter": -0.8, "slope_cm-1_per_GPa": -0.5, "kinetic_energy_and_motion": "Nd 94%"}, {"frequency_cm-1": 93, "symmetry": "Eu", "allowed_in": "neither Raman nor infrared", "gruneisen_parameter": 0.6, "slope_cm-1_per_GPa": 0.4, "kinetic_energy_and_motion": "Nd 95%"}, {"frequency_cm-1": 95, "symmetry": "Tg", "allowed_in": "Raman", "gruneisen_parameter": -0.1, "slope_cm-1_per_GPa": -0.1, "kinetic_energy_and_motion": "Nd 94%"}, {"frequency_cm-1": 99, "symmetry": "Tg", "allowed_in": "Raman", "gruneisen_parameter": 0.5, "slope_cm-1_per_GPa": 0.4, "kinetic_energy_and_motion": "Nd 95%"}, {"frequency_cm-1": 114, "symmetry": "Tu", "allowed_in": "infrared", "gruneisen_parameter": 0.9, "slope_cm-1_per_GPa": 0.8, "kinetic_energy_and_motion": "Nd 96%"}, {"frequency_cm-1": 118, "symmetry": "Ag", "allowed_in": "Raman", "gruneisen_parameter": 1.4, "slope_cm-1_per_GPa": 1.2, "kinetic_energy_and_motion": "Nd 94%"}, {"frequency_cm-1": 124, "symmetry": "Tu", "allowed_in": "infrared", "gruneisen_parameter": 1.3, "slope_cm-1_per_GPa": 1.2, "kinetic_energy_and_motion": "Nd 96%"}, {"frequency_cm-1": 132, "symmetry": "Tu", "allowed_in": "infrared", "gruneisen_parameter": 1.2, "slope_cm-1_per_GPa": 1.2, "kinetic_energy_and_motion": "Nd 98%"}, {"frequency_cm-1": 138, "symmetry": "Tg", "allowed_in": "Raman", "gruneisen_parameter": 1.3, "slope_cm-1_per_GPa": 1.4, "kinetic_energy_and_motion": "Nd 96%"}, {"frequency_cm-1": 146, "symmetry": "Tu", "allowed_in": "infrared", "gruneisen_parameter": 1.3, "slope_cm-1_per_GPa": 1.4, "kinetic_energy_and_motion": "Nd 96%"}, {"frequency_cm-1": 147, "symmetry": "Eg", "allowed_in": "Raman", "gruneisen_parameter": 0.9, "slope_cm-1_per_GPa": 1.0, "kinetic_energy_and_motion": "Nd 95%"}, {"frequency_cm-1": 173, "symmetry": "Au", "allowed_in": "neither Raman nor infrared", "gruneisen_parameter": 1.2, "slope_cm-1_per_GPa": 1.6, "kinetic_energy_and_motion": "Nd 94%"}, {"frequency_cm-1": 178, "symmetry": "Tg", "allowed_in": "Raman", "gruneisen_parameter": 1.56, "slope_cm-1_per_GPa": 2.1, "kinetic_energy_and_motion": "Nd 94%"}, {"frequency_cm-1": 182, "symmetry": "Tu", "allowed_in": "infrared", "gruneisen_parameter": 1.58, "slope_cm-1_per_GPa": 2.2, "kinetic_energy_and_motion": "Nd 92%"}, {"frequency_cm-1": 183, "symmetry": "Eu", "allowed_in": "neither Raman nor infrared", "gruneisen_parameter": 1.65, "slope_cm-1_per_GPa": 2.3, "kinetic_energy_and_motion": "Nd 95%"}, {"frequency_cm-1": 184, "symmetry": "Tg", "allowed_in": "Raman", "gruneisen_parameter": 1.33, "slope_cm-1_per_GPa": 1.8, "kinetic_energy_and_motion": "Nd 95%"}, {"frequency_cm-1": 222, "symmetry": "Tu", "allowed_in": "infrared", "gruneisen_parameter": 1.12, "slope_cm-1_per_GPa": 1.9, "kinetic_energy_and_motion": "Nd 99%"}, {"frequency_cm-1": 253, "symmetry": "Tu", "allowed_in": "infrared", "gruneisen_parameter": 1.8, "slope_cm-1_per_GPa": 3.4, "kinetic_energy_and_motion": "O 87%; stretches Nd–O"}, {"frequency_cm-1": 272, "symmetry": "Au", "allowed_in": "neither Raman nor infrared", "gruneisen_parameter": 2.21, "slope_cm-1_per_GPa": 4.5, "kinetic_energy_and_motion": "O 96%; stretches Nd–O"}, {"frequency_cm-1": 282, "symmetry": "Tu", "allowed_in": "infrared", "gruneisen_parameter": 2.45, "slope_cm-1_per_GPa": 5.2, "kinetic_energy_and_motion": "O 91%; stretches Nd–O"}, {"frequency_cm-1": 286, "symmetry": "Tg", "allowed_in": "Raman", "gruneisen_parameter": 1.34, "slope_cm-1_per_GPa": 2.9, "kinetic_energy_and_motion": "O 95%; stretches Nd–O"}, {"frequency_cm-1": 289, "symmetry": "Tg", "allowed_in": "Raman", "gruneisen_parameter": 1.28, "slope_cm-1_per_GPa": 2.8, "kinetic_energy_and_motion": "O 98%; stretches Nd–O"}, {"frequency_cm-1": 296, "symmetry": "Tu", "allowed_in": "infrared", "gruneisen_parameter": 1.99, "slope_cm-1_per_GPa": 4.4, "kinetic_energy_and_motion": "O 95%; stretches Nd–O"}, {"frequency_cm-1": 301, "symmetry": "Eg", "allowed_in": "Raman", "gruneisen_parameter": 1.62, "slope_cm-1_per_GPa": 3.6, "kinetic_energy_and_motion": "O 98%; stretches Nd–O"}, {"frequency_cm-1": 309, "symmetry": "Eu", "allowed_in": "neither Raman nor infrared", "gruneisen_parameter": 1.51, "slope_cm-1_per_GPa": 3.5, "kinetic_energy_and_motion": "O 97%; stretches Nd–O"}, {"frequency_cm-1": 314, "symmetry": "Tu", "allowed_in": "infrared", "gruneisen_parameter": 1.16, "slope_cm-1_per_GPa": 2.7, "kinetic_energy_and_motion": "O 98%; stretches Nd–O"}, {"frequency_cm-1": 324, "symmetry": "Tg", "allowed_in": "Raman", "gruneisen_parameter": 2.0, "slope_cm-1_per_GPa": 4.9, "kinetic_energy_and_motion": "O 98%; stretches Nd–O"}, {"frequency_cm-1": 328, "symmetry": "Tu", "allowed_in": "infrared", "gruneisen_parameter": 2.0, "slope_cm-1_per_GPa": 4.9, "kinetic_energy_and_motion": "O 94%; stretches Nd–O"}, {"frequency_cm-1": 336, "symmetry": "Ag", "allowed_in": "Raman", "gruneisen_parameter": 1.06, "slope_cm-1_per_GPa": 2.7, "kinetic_energy_and_motion": "O 98%"}, {"frequency_cm-1": 352, "symmetry": "Tg", "allowed_in": "Raman", "gruneisen_parameter": 1.78, "slope_cm-1_per_GPa": 4.7, "kinetic_energy_and_motion": "O 97%; stretches Nd–O"}, {"frequency_cm-1": 358, "symmetry": "Eu", "allowed_in": "neither Raman nor infrared", "gruneisen_parameter": 1.48, "slope_cm-1_per_GPa": 4.0, "kinetic_energy_and_motion": "O 96%; stretches Nd–O"}, {"frequency_cm-1": 359, "symmetry": "Eg", "allowed_in": "Raman", "gruneisen_parameter": 2.01, "slope_cm-1_per_GPa": 5.4, "kinetic_energy_and_motion": "O 97%; stretches Nd–O"}, {"frequency_cm-1": 361, "symmetry": "Tg", "allowed_in": "Raman", "gruneisen_parameter": 1.81, "slope_cm-1_per_GPa": 4.9, "kinetic_energy_and_motion": "O 96%; stretches Nd–O"}, {"frequency_cm-1": 363, "symmetry": "Tu", "allowed_in": "infrared", "gruneisen_parameter": 1.0, "slope_cm-1_per_GPa": 2.7, "kinetic_energy_and_motion": "O 98%; stretches Nd–O"}, {"frequency_cm-1": 379, "symmetry": "Ag", "allowed_in": "Raman", "gruneisen_parameter": 2.21, "slope_cm-1_per_GPa": 6.3, "kinetic_energy_and_motion": "O 96%; stretches Nd–O"}, {"frequency_cm-1": 397, "symmetry": "Tg", "allowed_in": "Raman", "gruneisen_parameter": 1.58, "slope_cm-1_per_GPa": 4.7, "kinetic_energy_and_motion": "O 97%; stretches Nd–O"}, {"frequency_cm-1": 404, "symmetry": "Au", "allowed_in": "neither Raman nor infrared", "gruneisen_parameter": 1.88, "slope_cm-1_per_GPa": 5.7, "kinetic_energy_and_motion": "O 97%; stretches Nd–O"}, {"frequency_cm-1": 408, "symmetry": "Tu", "allowed_in": "infrared", "gruneisen_parameter": 2.04, "slope_cm-1_per_GPa": 6.3, "kinetic_energy_and_motion": "O 99%; stretches Nd–O"}, {"frequency_cm-1": 424, "symmetry": "Tg", "allowed_in": "Raman", "gruneisen_parameter": 1.84, "slope_cm-1_per_GPa": 5.9, "kinetic_energy_and_motion": "O 99%; stretches Nd–O"}, {"frequency_cm-1": 430, "symmetry": "Tu", "allowed_in": "infrared", "gruneisen_parameter": 1.85, "slope_cm-1_per_GPa": 6.0, "kinetic_energy_and_motion": "O 99%; stretches Nd–O"}, {"frequency_cm-1": 469, "symmetry": "Au", "allowed_in": "neither Raman nor infrared", "gruneisen_parameter": 0.97, "slope_cm-1_per_GPa": 3.4, "kinetic_energy_and_motion": "O 97%; stretches Nd–O"}, {"frequency_cm-1": 498, "symmetry": "Tg", "allowed_in": "Raman", "gruneisen_parameter": 1.21, "slope_cm-1_per_GPa": 4.5, "kinetic_energy_and_motion": "O 97%; stretches Nd–O"}, {"frequency_cm-1": 519, "symmetry": "Tu", "allowed_in": "infrared", "gruneisen_parameter": 1.4, "slope_cm-1_per_GPa": 5.5, "kinetic_energy_and_motion": "O 97%; stretches Nd–O"}, {"frequency_cm-1": 527, "symmetry": "Ag", "allowed_in": "Raman", "gruneisen_parameter": 1.2, "slope_cm-1_per_GPa": 4.8, "kinetic_energy_and_motion": "O 100%; stretches Nd–O"}, {"frequency_cm-1": 535, "symmetry": "Eg", "allowed_in": "Raman", "gruneisen_parameter": 1.3, "slope_cm-1_per_GPa": 5.2, "kinetic_energy_and_motion": "O 100%; stretches Nd–O"}, {"frequency_cm-1": 544, "symmetry": "Eu", "allowed_in": "neither Raman nor infrared", "gruneisen_parameter": 1.43, "slope_cm-1_per_GPa": 5.8, "kinetic_energy_and_motion": "O 97%; stretches Nd–O"}, {"frequency_cm-1": 548, "symmetry": "Tg", "allowed_in": "Raman", "gruneisen_parameter": 1.43, "slope_cm-1_per_GPa": 5.9, "kinetic_energy_and_motion": "O 97%; stretches Nd–O"}], "bulk_modulus_GPa": 133}, "measured": ["The measured highest Raman-active phonon that isn't an LO mode is 539 cm⁻¹, by Raman scattering (quoted by Abrashev et al., Journal of Applied Physics, 2014).", "A measured frequency includes anharmonicity, which a harmonic one leaves out, and a mode that the measurement doesn't see can lie higher.", "Measured on Nd2O3 (P-3m1): bulk modulus 142 GPa (XRD under pressure).", "Measured on Nd2O3 (P-3m1): bulk modulus 136 GPa (powder, high-pressure equation of state)."], "structure": {"cell": {"a": 11.14}, "sites": [["Nd", "8a", 0, 0, 0], ["Nd", "24d", 0.2807, 0, 0.25], ["O", "48e", 0.1004, 0.1406, 0.6286]], "relaxed_in": "r²SCAN", "starting_structure": "a calculated one from the Materials Project"}, "ground_state": {"method": "r²SCAN", "program": "our DFT code", "energy_above_hull_meV_per_atom": 0, "magnetic_order_without_4f_moments": "none"}, "notes_on_the_results": {"notes": ["A separate calculation of its harmonic spectrum, by frozen waves, found no imaginary mode at its own wavevectors."]}, "run_times": {"this_property": ["Our DFT code, r²SCAN relaxation in a fixed cell, 3 runs (40 atoms, 4×4×4 k-mesh): from 19 s (2 steps) to 32 s (4 steps) on 16 vCPUs (AMD EPYC), summing to 81 s.", "Our DFT code, r²SCAN DFPT Γ-point phonons with their ground state, 3 runs (40 atoms, 3×3×3 k-mesh): 14 to 17 min each on 16 vCPUs (Intel Xeon), summing to 45 min.", "Together these used 12 vCPU-hours."]}}